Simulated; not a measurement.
{"formula": "Eu(SO4)F", "space_group": "Pnma", "property": "orbital make-up of the electronic states", "method": {"name": "r²SCAN, with Löwdin's projections of the states", "program": "our DFT code", "known_error": "In our tests on 61 crystals, our DFT code and VASP agreed within 0.05 eV on a centre and 1 point on a share nine times in ten, but another choice of orbitals often changes a share by 10 to 60% of itself, and typically moves a centre by 0.1 eV, or by 0.3 for an early metal's d and 0.7 for a metal's p."}, "notes": ["Our DFT code projects the states on free atoms' orbitals, made orthogonal by Löwdin's method, and our own script averages over energy, so counts and shares are approximate.", "A shell's centre is the mean energy of the middle 80% of its filled states, over all its element's atoms, and its marks are the means around their 10% and 90% points. Its count includes its share of the bonds, so a formally empty shell has one too.", "What a shell has below the lowest energy that is counted, as in the 2s bands of N, O and F, is left out, so its count can be short.", "Energies are from the valence-band top, and states are counted down to −12 eV. A shell may have gaps between its marks, so its centre is a mean and needn't be a level. Weight in a distant band can pull a mark far out, and the centre too.", "The shares of the highest filled and the lowest empty state are means over any states that are degenerate with them. Those within 0.3 eV can differ, since a flatter band nearby can outweigh that state.", "The rest of the states lies in shells that aren't named, such as most elements' outer s, or in no orbital, as between the atoms. Most metals' empty p shells aren't projected on, so their neighbours' counts and shares take in part of that weight.", "The d shell of Eu is wide enough to take in part of the neighbours' states, so its weight in the filled states can be too high.", "These states are calculated without spin–orbit coupling, which would split Eu 4f.", "The remaining notes are on the crystal's structure and ground state.", "r²SCAN puts Eu's filled 4f levels too high, which narrows the gap of a compound of divalent Eu or closes it, and its volume can be 5% too small. It also binds trivalent Eu too weakly, by about 0.6 eV for each Eu atom beyond its usual error, in our test against measurement.", "Beside the open 4f shell of trivalent Ce, Eu or Yb, the gap in r²SCAN usually opens at the 4f levels, and was 4 to 8 times too narrow in our tests on five oxides.", "r²SCAN can choose the wrong magnetic order, or give one to a crystal that really has none."], "caution": "The crystal's structure or ground state is in some doubt; see the notes after the results.", "values": {"filled_shells": {"Eu 5d": {"electrons_per_atom": 1.1, "centre_eV": -3.78, "lower_mark_eV": -7.5, "upper_mark_eV": -1.3}, "Eu 4f": {"electrons_per_atom": 6.1, "centre_eV": -0.9, "lower_mark_eV": -1.8, "upper_mark_eV": -0.3}, "S 3p": {"electrons_per_atom": 1.2, "centre_eV": -6.15, "lower_mark_eV": -6.6, "upper_mark_eV": -3.9}, "O 2p": {"electrons_per_atom": 4.8, "centre_eV": -2.78, "lower_mark_eV": -6.7, "upper_mark_eV": -0.3}, "F 2p": {"electrons_per_atom": 5.5, "centre_eV": -2.41, "lower_mark_eV": -3.6, "upper_mark_eV": -1.5}}, "shares_within_0.3_eV_of_the_valence_band_top_percent": {"O 2p": 68, "Eu 4f": 28, "F 2p": 2, "Eu 5d": 1, "the rest": 1}, "shares_within_0.3_eV_of_the_conduction_band_bottom_percent": {"Eu 4f": 90, "O 2p": 6, "F 2p": 3, "the rest": 1}, "shares_of_the_highest_filled_state_percent": {"O 2p": 79, "Eu 4f": 20, "the rest": 1}, "shares_of_the_lowest_empty_state_percent": {"Eu 4f": 94, "O 2p": 4, "F 2p": 1, "the rest": 1}, "other_spins_edge_below_the_valence_band_top_eV": 0.15, "other_spins_edge_above_the_conduction_band_bottom_eV": 3.83, "top_and_bottom_have_opposite_spins": false}, "structure": {"cell": {"a": 8.513, "b": 7.083, "c": 6.46}, "sites": [["Eu", "4c", 0.0537, 0.25, 0.1546], ["S", "4c", 0.4053, 0.25, 0.8104], ["O", "4c", 0.0149, 0.25, 0.5154], ["O", "4c", 0.2424, 0.25, 0.8775], ["O", "8d", 0.0628, 0.5844, 0.173], ["F", "4c", 0.2933, 0.25, 0.298]], "relaxed_in": "r²SCAN", "starting_structure": "a guess, made by putting other elements into another crystal's structure, and relaxing or resizing it with learned potentials"}, "ground_state": {"method": "r²SCAN", "program": "our DFT code", "energy_above_hull_meV_per_atom": 0, "magnetic_order": "ferromagnetic", "kind_of_order_is_decided_in_this_method": false}, "notes_on_the_results": {"notes": ["The remaining notes are on the crystal's structure and ground state.", "Its Eu has a moment of about 6 μB, which marks it as trivalent, or nearly so. The real trivalent ion has no moment in its ground state, since its orbital moment, which is left out here, cancels its spin. r²SCAN also puts its one empty majority-spin 4f level at or just above the Fermi level, which closes any real gap or makes it far too narrow.", "The magnetic order is undecided, since the lowest states are too close to rank with confidence.", "The gap depends on the order: in r²SCAN and on the same k-points, another state, with opposed spins and no net moment, has a gap that is 0.06 eV wider.", "A distortion to a lower symmetry strains the crystal by up to 0.7% and shifts atoms by up to 0.08 Å, which is averaged out in the structure that is given."]}, "run_times": {"this_property": ["Our DFT code, r²SCAN single point with density of states (56 atoms, 36 k-points, 252-point k-mesh for the density of states, spin-polarised): 14 min on 16 vCPUs (Intel Xeon)."]}}